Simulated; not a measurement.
{"formula": "Ge4SeS3", "space_group": "P-1", "property": "a dopant's or impurity's charge states, levels and formation energy", "of": {"defect": "Si on Ge's site", "site": ["Ge", "2i", 0.3783, 0.2491, 0.8775]}, "series": ["Guests on Ge's site in Ge4SeS3 (P-1)", "Si on Ge's site in different crystals"], "results": {"r²SCAN+rVV10": {"method": {"name": "r²SCAN+rVV10 supercell at one k-point, searched from several starting structures in PBEsol, corrected for its size, and set against HSE06's band edges, with the energies of the states that are stable or nearly so from a larger supercell of 144 atoms at four k-points", "program": "VASP 6.6.1 for the supercells and the alignment of the band edges, and our DFT code for the host's permittivities, gap in HSE06 and competing phases, with our own scripts for the search, the relaxations and the size correction", "known_error": "As it's run here, against 16 measured levels of s and p elements on a site (12 in Si or Ge), this method was 0.09 eV off on average, or 7% of the gap (34% at worst), where guessing mid-gap is 31% off. That passed our mark. It gave no value for 2 more. The tests of the method as it's run here weren't blind: the calculation, and our rules for which values count, were refined after results on those cases had been seen, though nothing was fitted to them. Formation energies were checked only for 8 interstitial 3d metals in Si, and were 0.43 eV (16%) from measured ones on average, and mostly too low.", "formation_energies": "They are VASP's, all shifted by under 0.01 eV, which is our DFT code's difference from it on single points at a charge of 0, each with its own elements. That is because VASP's PAW files here are lighter."}, "values": {"host_band_gap_in_HSE06_eV": 1.62, "stable_charges": [2, 0], "further_charges_may_be_stable": true, "transition_levels": [{"charges": "+2/0", "above_valence_band_eV": 0.01, "below_conduction_band_eV": 1.61}], "formation_energy_with_fermi_level_at_valence_band_top_eV": {"+2": 1.4, "+1": 1.47, "0": 1.41}, "formation_energy_with_fermi_level_in_mid_gap_eV": 1.41, "growth_for_these_energies": {"favours_the_defect": "most", "chemical_potentials_from_elements_at_0_K_eV": {"Si": -1.06, "Ge": 0.0}, "in_equilibrium_with": ["the phases into which the crystal would decompose, in its place", "solid GeS₂ from the Materials Project", "solid GeSiS₄ from Alexandria"]}}, "bader_charges": {"method": "Bader's partition of r²SCAN+rVV10's density in our DFT code, on VASP's structures and spins, in units of e. They are usually much smaller than formal charges.", "by_the_cell's_charge": {"+2": {"guest": 2.53, "atom_that_it_replaces": 0.86, "nearest_neighbours": [{"element": "S", "count": 3, "mean_charge": -1.15, "in_the_perfect_crystal": -0.86}]}, "0": {"guest": 1.33, "atom_that_it_replaces": 0.86, "nearest_neighbours": [{"element": "S", "count": 3, "mean_charge": -1.02, "in_the_perfect_crystal": -0.86}]}}}, "second_code": {"method": "Our DFT code repeated the stable states in r²SCAN+rVV10 as single points on VASP's structures and spins, with its own PAW files and its own energies of the elements. It then searched each for a lower electronic state, with the spin free and the atoms held. The structures, the band edges, any change in a larger supercell and any hydrogen-like estimate are taken from the first calculation, so those aren't checked.", "levels_above_valence_band": {"(+2/0)": {"VASP_eV": 0.01, "dft_eV": 0.0, "difference_as_percent_of_the_gap": -0.4}}, "formation_energy_from_the_elements_in_mid_gap": {"VASP_eV": 0.34, "dft_eV": 0.35, "difference_as_percent": 0.9}, "search_by_charge": {"+2": "It found no state more than 0.05 eV lower.", "0": "It found no state more than 0.05 eV lower."}}}, "HSE06": {"method": {"name": "HSE06 supercell at one k-point, with the atoms relaxed from where r²SCAN+rVV10 left them after a search in PBEsol, and corrected for its size, with r²SCAN+rVV10's changes of energy in a larger supercell of 144 atoms at four k-points", "program": "Our DFT code, after the semilocal runs in VASP 6.6.1, with our own scripts for the search, the relaxations and the size correction", "known_error": "As it's run here, against 18 measured levels of s and p elements on a site (13 in Si or Ge), this method was 0.08 eV off on average, or 9% of the gap (36% at worst), and mostly too high, where guessing mid-gap is 32% off. That passed our mark. The tests of the method as it's run here weren't blind: the calculation, and our rules for which values count, were refined after results on those cases had been seen, though nothing was fitted to them."}, "values": {"host_band_gap_eV": 1.64, "stable_charges": [2, 1, 0], "transition_levels": [{"charges": "+2/+1", "above_valence_band_eV": 0.0, "below_conduction_band_eV": 1.63}, {"charges": "+1/0", "above_valence_band_eV": 0.09, "below_conduction_band_eV": 1.54}]}}, "DD-RSH-CAM": {"method": {"name": "DD-RSH-CAM supercell at one k-point, with the atoms relaxed from where r²SCAN+rVV10 left them after a search in PBEsol, and corrected for its size, with r²SCAN+rVV10's changes of energy in a larger supercell of 144 atoms at four k-points", "program": "Our DFT code, after the semilocal runs in VASP 6.6.1, with our own scripts for the search, the relaxations and the size correction", "known_error": "As it's run here, against 16 measured levels of s and p elements on a site (13 in Si or Ge), this method was 0.10 eV off on average, or 10% of the gap (42% at worst), and mostly too high, where guessing mid-gap is 31% off. That passed our mark. It gave no value for 2 more. The tests of the method as it's run here weren't blind: the calculation, and our rules for which values count, were refined after results on those cases had been seen, though nothing was fitted to them."}, "values": {"host_band_gap_eV": 1.57, "stable_charges": [1, 0], "transition_levels": [{"charges": "+1/0", "above_valence_band_eV": 0.1, "below_conduction_band_eV": 1.47}]}}}, "agreement": "The functionals r²SCAN+rVV10, HSE06 and DD-RSH-CAM agree that this defect can turn positive (a donor level), but not on its charges: in r²SCAN+rVV10 it is stable at a charge of +2 and 0; in HSE06 at +2, +1 and 0; in DD-RSH-CAM at +1 and 0. A level counts here however deep it is, and needn't dope the crystal. Further charges may be stable in r²SCAN+rVV10. The one level that can be compared is (+1/0): HSE06 and DD-RSH-CAM put it 5% and 6% of the way up their gaps, and differ by 1% of the gap. These results aren't independent: the hybrids start from r²SCAN+rVV10's structures and spins, or from each other's, and try no other charge, and r²SCAN+rVV10 takes HSE06's band edges.", "formation_energy_from_the_elements_in_mid_gap": {"about": "The guest comes from its element at 0 K, and any atom that it replaces returns to its own, so no compound limits their chemical potentials. The Fermi level is in the middle of HSE06's gap, and each method has its own lowest charge there. The elements have r²SCAN's structures and magnetic orders in each method, but for weak moments and moves worth under 0.05 eV, and any change that r²SCAN found in a larger supercell is added in each. Unless it's noted otherwise, the r²SCAN and rev-vdW-DF2 values are VASP's, shifted by our DFT code's difference from it on single points in r²SCAN. The HSE06 value comes from the same code and supercells as its levels, with no dispersion forces. The rev-vdW-DF2 value comes from single points in VASP on r²SCAN's structures and spins, at each charge within 0.5 eV of the lowest in r²SCAN. HSE06's and rev-vdW-DF2's formation energies haven't been checked against measurements.", "r²SCAN+rVV10": {"program": "VASP, shifted towards our DFT code", "charge": 0, "energy_eV": 0.35}, "HSE06": {"program": "our DFT code", "charge": 0, "energy_eV": 0.33, "by_charge_with_fermi_level_at_valence_band_top_eV": {"+2": 0.23, "+1": 0.23, "0": 0.33}}, "rev-vdW-DF2": {"program": "VASP, shifted towards our DFT code", "charge": 0, "energy_eV": 0.39}, "agreement": {"on_the_sign": "they agree", "spread_eV": 0.06, "spread_as_percent_of_the_mean_size": 17}}, "explaining_quantities": {"about": "These are for the first supercell, and the charges that came out stable, except those whose energy is only an estimate. Each functional relaxes from the last one's structure, and stops once it's predicted to gain under 8 meV more (16 in r²SCAN, after its first step), so distances may be a few hundredths of an Å off its own minimum, or still the last one's. One k-point can split bonds that should be equal, by as much as 6% for a soft centre in a narrow gap, and so a splitting of that size doesn't show a real distortion. A guest's move off its site may be false too. Orbitals are Kohn–Sham ones at the supercell's one k-point, which misses the band edges, and count from that functional's own valence-band top with no correction for the cell's charge, so they aren't transition levels. The nearest atoms needn't all be bonded.", "host_band_edges_on_r²SCAN+rVV10's_structure_with_the_mean_potentials_aligned": {"r²SCAN+rVV10": {"valence_band_top_eV": 0.0, "conduction_band_bottom_eV": 1.24}, "HSE06": {"valence_band_top_eV": -0.19, "conduction_band_bottom_eV": 1.43}}, "host_static_permittivity_in_r²SCAN_principal_values": [16.8, 17.2, 20.9], "r²SCAN+rVV10": {"moments_and_shares": "within VASP's atomic spheres", "nearest_atoms_of_the_replaced_atom_Å": {"S": [2.44, 2.44, 2.45]}, "by_charge": {"+2": {"nearest_atoms_Å": {"S": [2.04, 2.05, 2.07]}, "guest_off_its_site_Å": 1.08, "largest_move_of_a_host_atom_Å": 0.87, "the_cell's_moment_μB": 0, "highest_filled_orbital": {"eV": -0.27, "percent_on_the_guest": 0}, "lowest_empty_orbital": {"eV": 1.14, "percent_on_the_guest": 21}}, "0": {"no_atom_moved_in_this_functional": true, "nearest_atoms_Å": {"S": [2.3, 2.3, 2.31]}, "guest_off_its_site_Å": 0.08, "largest_move_of_a_host_atom_Å": 0.12, "the_cell's_moment_μB": 0, "highest_filled_orbital": {"eV": -0.12, "percent_on_the_guest": 10}, "lowest_empty_orbital": {"eV": 1.35, "percent_on_the_guest": 1}}}}, "HSE06": {"moments_and_shares": "Hirshfeld's and Voronoi's, in our DFT code", "nearest_atoms_of_the_replaced_atom_Å": {"S": [2.43, 2.44, 2.44]}, "by_charge": {"+2": {"nearest_atoms_Å": {"S": [2.04, 2.05, 2.07]}, "guest_off_its_site_Å": 1.1, "largest_move_of_a_host_atom_Å": 0.86, "the_cell's_moment_μB": 0, "highest_filled_orbital": {"eV": -0.27, "percent_on_the_guest": 0}, "lowest_empty_orbital": {"eV": 1.57, "percent_on_the_guest": 17}}, "+1": {"nearest_atoms_Å": {"S": [2.18, 2.18, 2.2]}, "guest_off_its_site_Å": 0.31, "largest_move_of_a_host_atom_Å": 0.12, "the_cell's_moment_μB": 1, "moment_on_the_guest_μB": 0.39, "highest_filled_orbital": {"eV": -0.21, "percent_on_the_guest": 5}, "lowest_empty_orbital": {"eV": 0.67, "percent_on_the_guest": 34}}, "0": {"nearest_atoms_Å": {"S": [2.3, 2.3, 2.3]}, "guest_off_its_site_Å": 0.09, "largest_move_of_a_host_atom_Å": 0.11, "the_cell's_moment_μB": 0, "highest_filled_orbital": {"eV": -0.13, "percent_on_the_guest": 11}, "lowest_empty_orbital": {"eV": 1.75, "percent_on_the_guest": 1}}}}, "DD-RSH-CAM": {"moments_and_shares": "Hirshfeld's and Voronoi's, in our DFT code", "nearest_atoms_of_the_replaced_atom_Å": {"S": [2.44, 2.44, 2.45]}, "by_charge": {"+1": {"nearest_atoms_Å": {"S": [2.21, 2.21, 2.23]}, "guest_off_its_site_Å": 0.2, "largest_move_of_a_host_atom_Å": 0.15, "the_cell's_moment_μB": 1, "moment_on_the_guest_μB": 0.27, "highest_filled_orbital": {"eV": -0.16, "percent_on_the_guest": 7}, "lowest_empty_orbital": {"eV": 0.48, "percent_on_the_guest": 24}}, "0": {"no_atom_moved_in_this_functional": true, "nearest_atoms_Å": {"S": [2.3, 2.3, 2.3]}, "guest_off_its_site_Å": 0.08, "largest_move_of_a_host_atom_Å": 0.12, "the_cell's_moment_μB": 0, "highest_filled_orbital": {"eV": -0.12, "percent_on_the_guest": 11}, "lowest_empty_orbital": {"eV": 1.71, "percent_on_the_guest": 1}}}}}, "structure": {"host": {"relaxed_in": "r²SCAN+rVV10", "relaxed_by": "our DFT code", "cell": {"a": 5.773, "b": 5.773, "c": 11.269, "alpha": 101.96, "beta": 101.63, "gamma": 101.46}, "sites": [["Ge", "2i", 0.1141, 0.2519, 0.1172], ["Ge", "2i", 0.2436, 0.6238, 0.6297], ["Ge", "2i", 0.2426, 0.8629, 0.371], ["Ge", "2i", 0.3783, 0.2491, 0.8775], ["Se", "2i", 0.299, 0.2985, 0.3499], ["S", "2i", 0.1939, 0.2135, 0.657], ["S", "2i", 0.2077, 0.6946, 0.1495], ["S", "2i", 0.2966, 0.8087, 0.8512]], "starting_structure": "an ordered model of a disordered alloy, made by putting other elements into a structure from the Materials Project or the Crystallography Open Database and relaxing it with the learned potential PET-OMat"}, "defect_in_r²SCAN+rVV10": {"supercell_vectors_Å": [[2.353, -11.303, 0.0], [-11.546, -0.059, -0.001], [-3.515, 2.827, -10.665]], "the_16_nearest_atoms_from_the_guest_by_charge_Å": {"+2": [["S", 1.76, 0.82, 0.62], ["S", -0.4, -1.93, 0.58], ["S", -1.06, 0.83, -1.58], ["Ge", 0.28, -2.73, -2.35], ["Ge", 2.75, 0.21, -2.52], ["Se", 2.62, -2.15, -1.61], ["Ge", -2.86, -2.38, 0.86], ["Ge", 1.74, 3.33, 0.87], ["S", 0.78, -0.7, 3.81], ["S", -1.56, 3.61, 0.62], ["S", -3.88, 0.78, 0.58], ["Ge", -1.2, 3.38, -1.76], ["Ge", -3.6, 0.43, -1.79], ["Ge", 3.09, -2.48, 0.97], ["Se", 1.31, 3.57, -1.61], ["Se", -3.26, -2.06, -1.61]], "0": [["S", 0.08, -2.29, -0.23], ["S", 2.25, 0.41, -0.25], ["S", -0.54, 0.41, -2.21], ["Ge", 0.21, 2.11, 2.62], ["Ge", -2.11, -0.68, 2.57], ["S", 1.28, -1.09, 2.96], ["S", -3.41, 0.4, -0.2], ["S", -1.09, 3.27, -0.18], ["Ge", -2.3, -2.81, 0.14], ["Ge", 2.27, 2.85, 0.13], ["Ge", 2.83, 0.08, -2.62], ["Ge", -0.71, 2.82, -2.55], ["Ge", 0.48, -2.83, -2.61], ["Ge", -2.92, 0.06, -2.56], ["S", -2.17, 1.73, 2.94], ["Se", 1.8, 3.22, -2.36]]}}}, "notes": {"on all the methods": ["Charges from +2 to −2 were calculated, in a supercell of 64 atoms whose images lie 11.5 Å apart. There, at one mean-value k-point, away from Γ, VASP relaxed 79 defect structures with PBEsol, and then, with r²SCAN+rVV10, the best at each charge that the defect held. A relaxation stops, often at its first step in the second functional, once it is predicted to gain under 4 meV more in the first or 8 meV in the second (16 after its first step), and that gain is counted. One that runs out of steps may have up to 50 meV left. The size correction (after Kumagai and Oba) uses a static permittivity of 17 to 21 by axis. Of the structures in PBEsol, 20 began from random distortions on the reported site, at charges of +2, +1 and 0. Where PBEsol left other forms near the best there, the lowest few were relaxed in r²SCAN+rVV10 too. Last, two in PBEsol began from the best structure of a nearby charge. That stage, with its finds carried to nearby charges, lowered the first supercell's own state by 0.46 eV at +2. Each of three sites of Ge had its own search through the charges. The numbers here are for the site Ge4, on which the defect costs least in r²SCAN+rVV10, to within 0.1 eV, in mid-gap. Of the four sites that Ge has, only three were calculated.", "The levels on the other sites are only for information, and are from r²SCAN+rVV10's energies in the first supercell, counted from HSE06's valence-band top. On Ge3 it costs 0.02 eV more in mid-gap, and has (+1/0) at 0.11 eV. On Ge1 it costs 0.03 eV more in mid-gap, and has no level in the gap.", "An electron that might trap itself beside it wasn't sought.", "Only the nearest neighbours are listed, so longer bonds may be left out.", "An element's sites are numbered in the order in which the structure lists them.", "Every value leaves out spin–orbit coupling, which in r²SCAN+rVV10 hardly changes the host's gap.", "The host was relaxed with its symmetry kept. On a coarser k-mesh that both codes took, VASP's gap with the supercell's PAW files differs from our DFT code's in HSE06 by +0.005 eV (+0.3%), and in DD-RSH-CAM by +0.045 eV (+2.9%). The conduction-band bottom is set by our DFT code's gap, so depths below it from VASP's cells would change by as much against VASP's own.", "DD-RSH-CAM's share of exact exchange comes from the electronic permittivity in r²SCAN, and wasn't made self-consistent. Fitted to the screening in the random-phase approximation on r²SCAN's bands, its inverse range is 1.26 Å⁻¹.", "The search can still miss a lower structure. In 91 settled defects of a random sample, twelve further random starting structures at each charge that they held lowered the least energy at some Fermi level by over 0.1 eV in 11, in r²SCAN's first supercell. The median of those falls was 0.4 eV (17% of the gap), and the largest 1.9 eV. Counting unstable charges too, 27 of 424 states fell by over 0.1 eV. This record's values include no such further random structures.", "At a charge of +2, the stage with random starts replaced the search's earlier state, for a gain of under 0.5 eV. That earlier state didn't go on to any larger supercell or hybrid, where it could be the lower. ", "To scale any error here, 0.1 eV is 6.2% of this crystal's gap in HSE06. The tests and other runs of ours that the methods' notes cite mostly used earlier builds of the programs."], "on r²SCAN+rVV10": ["Aligned by the mean electrostatic potential, HSE06's valence-band top lies 0.19 eV below r²SCAN+rVV10's, and its conduction-band bottom 0.19 eV above r²SCAN+rVV10's, whose gap is 1.24 eV with the supercell's settings. Unless it is said below, a deep level stays put while those edges move, so its depth changes by that edge's shift.", "With r²SCAN+rVV10, VASP also relaxed the states that are stable or nearly so in a larger supercell, of 144 atoms whose images lie 15.3 Å apart, and corrected them likewise. That changed their energies by +0.06 eV at +2, −0.04 eV at +1 and 0.00 eV at 0. In that cell they and the perfect crystal were last relaxed with four k-points in place of one, which by itself changed their energies by up to 0.02 eV, except that a state with a trapped or a widely spread carrier kept one, and takes that change from a state without it. The results include those changes, while the structures are the first cell's. Any other charge takes the change of the nearest one that was repeated. Counting from the valence-band top, the first cell alone gave (+2/0) at 0.03 eV.", "The level (+2/0) takes more than one electron at once, but there the charge +1 lies 0.06 eV higher, so near that a negative U isn't shown.", "At a charge of 0, it has 3 S at 2.30 Å, where Ge had 3 S at 2.44 Å. At a charge of +2, it has 3 S at 2.04 to 2.07 Å, where Ge had 3 S at 2.44 Å, and lies 1.1 Å off the site, and 2 Ge atoms have moved 0.7 to 0.9 Å away from the defect's site.", "These energies put the crystal 27 meV per atom above its competing phases of other formulas, which is within the functional's error, so it is taken as level with them, which narrows the chemical potentials' range or fixes them.", "That near the valence-band top, and at so high a charge, (+2/0) may not lie in the gap at all, given the error of the correction for the cell's size.", "The level (+2/0) lies inside r²SCAN's own valence band, and would leave the gap if it moved with that edge to HSE06's.", "The chemical potentials rest on energies at 0 K in r²SCAN+rVV10, by our DFT code, of the elements, the host and any competing phases, each relaxed within its symmetry and searched for lower magnetic states in small cells. Those phases were picked from lists of known and predicted crystals by earlier calculations and learned potentials' estimates, so one may have been missed. Unmeasured cells that seem to be only the host with a little of the guest weren't counted.", "The formation energy depends only on the difference between the two chemical potentials, and other pairs may give the same.", "The potentials depend on a compound of which our lists have no measured structure. If it isn't really so stable, the defect would usually cost less."], "on HSE06": ["Our DFT code then relaxed the perfect cell and three of the defect's structures in HSE06, on the same lattice but without dispersion forces. The perfect cell's atoms moved by up to 0.02 Å, which gained 0.02 eV, and the defect's structures were given the same moves beforehand. The valence-band top and the gap of 1.64 eV are HSE06's by our DFT code for the crystal's own cell, whose atoms were relaxed likewise, but on a k-mesh and with its symmetry kept. That widened the gap by 0.02 eV.", "At each structure's end our DFT code searched for a lower electronic state, with the net spin free. The atoms were held in that search, so it can miss a state that is lower only once they have moved. For the states that count it found none more than 0.03 eV lower.", "With r²SCAN+rVV10, VASP also relaxed the states that are stable or nearly so in a larger supercell, of 144 atoms whose images lie 15.3 Å apart, and corrected them likewise. That changed their energies by +0.06 eV at +2, −0.04 eV at +1 and 0.00 eV at 0. In that cell they and the perfect crystal were last relaxed with four k-points in place of one, which by itself changed their energies by up to 0.02 eV, except that a state with a trapped or a widely spread carrier kept one, and takes that change from a state without it. HSE06 wasn't run in that cell, and its energies at those charges are given the same changes. Any other charge takes the change of the nearest one that was repeated.", "As the Fermi level rises through the gap, the defect's charge goes from +2 to +1, then 0. (+2/+1) lies 0.00 eV above the valence-band top and 1.63 eV below the conduction-band bottom. (+1/0) lies 0.09 eV above the valence-band top and 1.54 eV below the conduction-band bottom. No negative state was found to be stable in the gap.", "Counting from the valence-band top, the study from r²SCAN+rVV10's energies, in HSE06's gap of 1.62 eV on r²SCAN's structure, has (+2/0) at 0.00 eV.", "At a charge of 0, it has 3 S at 2.30 Å, where Ge had 3 S at 2.43 Å. At a charge of +1, with one unpaired electron and 39% of the atoms' spin on one Si, it has 3 S at 2.19 Å, where Ge had 3 S at 2.43 Å, and lies 0.3 Å off the site. At a charge of +2, it has 3 S at 2.04 to 2.07 Å, where Ge had 3 S at 2.43 Å, and lies 1.1 Å off the site, and 2 Ge atoms have moved 0.7 to 0.9 Å away from the defect's site.", "The defect's own relaxation in HSE06 gained 0.02 eV at +2, 0.05 eV at +1 and 0.00 eV at 0.", "That near the valence-band top, and at so high a charge, (+2/+1) may not lie in the gap at all, given the error of the correction for the cell's size.", "The charge +1 is stable by only 0.04 eV, which is within this method's error, so it may not be stable at all."], "on DD-RSH-CAM": ["Our DFT code then relaxed the perfect cell and three of the defect's structures in DD-RSH-CAM, on the same lattice but without dispersion forces. The perfect cell's atoms moved by up to 0.01 Å, which gained 0.01 eV, and the defect's structures were given the same moves beforehand. The valence-band top and the gap of 1.57 eV are DD-RSH-CAM's by our DFT code for the crystal's own cell, whose atoms were relaxed likewise, but on a k-mesh and with its symmetry kept. That widened the gap by 0.01 eV. DD-RSH-CAM's share of exact exchange falls from 100% at short range to 9% at long range, which is the inverse of the crystal's electronic permittivity, and is half way between at 0.4 Å.", "At each structure's end our DFT code searched for a lower electronic state, with the net spin free. The atoms were held in that search, so it can miss a state that is lower only once they have moved. For the states that count it found none more than 0.03 eV lower.", "With r²SCAN+rVV10, VASP also relaxed the states that are stable or nearly so in a larger supercell, of 144 atoms whose images lie 15.3 Å apart, and corrected them likewise. That changed their energies by +0.06 eV at +2, −0.04 eV at +1 and 0.00 eV at 0. In that cell they and the perfect crystal were last relaxed with four k-points in place of one, which by itself changed their energies by up to 0.02 eV, except that a state with a trapped or a widely spread carrier kept one, and takes that change from a state without it. DD-RSH-CAM wasn't run in that cell, and its energies at those charges are given the same changes. Any other charge takes the change of the nearest one that was repeated.", "As the Fermi level rises through the gap, the defect's charge goes from +1 to 0. (+1/0) lies 0.10 eV above the valence-band top and 1.47 eV below the conduction-band bottom. No negative state was found to be stable in the gap.", "Counting from the valence-band top, the study from r²SCAN+rVV10's energies, in HSE06's gap of 1.6 eV, has (+2/0) at 0.00 eV. That puts (+2/0) 1.61 eV below HSE06's conduction-band bottom.", "At a charge of 0, it has 3 S at 2.30 Å, where Ge had 3 S at 2.44 Å. At a charge of +1, with one unpaired electron, it has 3 S at 2.22 Å, where Ge had 3 S at 2.44 Å.", "At a charge of +2 it can rearrange, but the best such structure that was found misses being stable by 0.02 eV where it comes nearest: it has 3 S at 2.04 to 2.07 Å, where Ge had 3 S at 2.44 Å, and lies 1.1 Å off the site, and 2 Ge atoms have moved 0.7 to 0.9 Å away from the defect's site.", "The defect's own relaxation in DD-RSH-CAM gained 0.02 eV at +2, 0.02 eV at +1 and 0.00 eV at 0.", "The level (+1/0) lies so near the valence-band top that the charge +1 may not be stable."]}, "run_times": ["HSE06 single point, with a search for lower states, in our DFT code (64 atoms): 176 s on 8 vCPUs (AMD EPYC).", "HSE06 relaxation, with a search for lower states, in our DFT code, 4 runs (64 atoms): 109 to 698 s each on 8 vCPUs (AMD EPYC, Intel Xeon).", "HSE06 band edges of the host in our DFT code, 2 runs (16 atoms): 18 to 26 s each on 16 vCPUs (AMD EPYC).", "HSE06 relaxation of the host's own cell in our DFT code (16 atoms): 64 s on 8 vCPUs (Intel Xeon).", "DD-RSH-CAM single point, with a search for lower states, in our DFT code (64 atoms): 337 s on 8 vCPUs (AMD EPYC).", "DD-RSH-CAM relaxation, with a search for lower states, in our DFT code, 4 runs (64 atoms): 144 to 793 s each on 8 vCPUs (AMD EPYC, Intel Xeon).", "DD-RSH-CAM band edges of the host in our DFT code, 2 runs (16 atoms): 22 to 32 s each on 16 vCPUs (AMD EPYC).", "DD-RSH-CAM relaxation of the host's own cell in our DFT code (16 atoms): 215 s on 8 vCPUs (Intel Xeon).", "HSE06 single point of a reference in our DFT code, 2 runs (2 atoms): 7 to 16 s each on 8 vCPUs (AMD EPYC).", "r²SCAN+rVV10 single point, with a search for lower states, in our DFT code, 3 runs (64 atoms): 49 to 160 s each on 8 vCPUs (AMD EPYC, Intel Xeon).", "r²SCAN+rVV10 single point of a reference in our DFT code, 2 runs (2 atoms): 3 s each on 8 vCPUs (AMD EPYC)."]}